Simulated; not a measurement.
{"formula": "YAu4Zn", "space_group": "C2/m", "property": "electric field gradients and quadrupole couplings", "method": {"name": "r²SCAN", "program": "dft", "known_error": "These runs use's own PAW data, which differ from the ground state's."}, "notes": ["The gradients are for atoms at rest. Vzz is the tensor's principal value of largest size. A coupling is the size of eQVzz/h, for the isotope's tabulated quadrupole moment Q (Stone, IAEA, INDC(NDS)-0833, 2021). A site's number counts its element's sites in the structure's order.", "Spin–orbit coupling is left out, which can move the gradients at and beside Au. In our tests it moved some heavy elements' by next to nothing, and Bi's in Bi₂Se₃ by over half."], "caution": "Some of these results are doubtful; see the notes after them.", "values": {"sites": {"Y": {"Vzz_1e21_V_per_m2": -3.06, "asymmetry": 0.01}, "Au1": {"Vzz_1e21_V_per_m2": 17.9, "asymmetry": 0.4, "Vzz_axis": "along c", "isotope": "197Au", "quadrupole_coupling_size_MHz": 237, "highest_NQR_line_MHz": 121}, "Au2": {"Vzz_1e21_V_per_m2": -6.31, "asymmetry": 0.07, "Vzz_axis": "at 64° to its shortest bond (to Zn)", "isotope": "197Au", "quadrupole_coupling_size_MHz": 83.5, "highest_NQR_line_MHz": 41.8}, "Au3": {"Vzz_1e21_V_per_m2": -18.7, "asymmetry": 0.64, "Vzz_axis": "at 34° to its shortest bond (to Zn)", "isotope": "197Au", "quadrupole_coupling_size_MHz": 248, "highest_NQR_line_MHz": 132}, "Zn": {"Vzz_1e21_V_per_m2": 4.17, "asymmetry": 0.51, "isotope": "67Zn", "quadrupole_coupling_size_MHz": 12.3, "highest_NQR_line_MHz": 3.52}}}, "structure": {"cell": {"a": 8.01, "b": 6.554, "c": 8.96, "beta": 93.29}, "sites": [["Y", "4i", 0.1855, 0, 0.7996], ["Au", "4g", 0, 0.2929, 0], ["Au", "4i", 0.2201, 0, 0.1311], ["Au", "8j", 0.1151, 0.2154, 0.3875], ["Zn", "4i", 0.3961, 0, 0.3803]], "relaxed_in": "r²SCAN", "starting_structure": "a calculated one from the Alexandria database"}, "ground_state": {"method": "r²SCAN", "program": "dft", "energy_above_hull_meV_per_atom": 68, "magnetic_order": "none"}, "notes_on_the_results": {"notes": ["At Au2, a coarser mesh of k-points changes the gradient by 6%.", "By Löwdin's projections in the DFT code, Au1's d orbitals hold 9.70 electrons, and dxy + dx²−y² − (dxz + dyz)/2 − dz² is −0.03, with z along the axis of Vzz; Au2's d orbitals hold 9.71 electrons, and dxy + dx²−y² − (dxz + dyz)/2 − dz² is +0.01, with z along the axis of Vzz; Au3's d orbitals hold 9.74 electrons, and dxy + dx²−y² − (dxz + dyz)/2 − dz² is +0.01, with z along the axis of Vzz. These counts move charge from anions to cations, so they compare only between sites with like neighbours, and to about 0.03 electron. A positive imbalance makes Vzz more positive, but uneven p orbitals, which aren't counted, often outweigh it.", "The gradient at Au1, Au2 and Au3 is less sure than the known error says. Those of linear gold(I) were 11 to 38% too small, and those of square-planar gold(III) up to 1.9 mm/s off, most of all where the measured one is near zero.", "At Y and Zn, a coarser mesh of k-points may change the gradient by up to a quarter, or by 0.04 × 10²¹ V/m² where it is small."]}, "run_times": {"this_property": ["r²SCAN single point with electric field gradients (12 atoms, 864 k-points): 91 s on 16 vCPUs (Intel Xeon).", "r²SCAN single point with electric field gradients on a coarser k-mesh as a check (12 atoms, 384 k-points): 63 s on 4 vCPUs (Intel Xeon).", "r²SCAN single point (12 atoms, 384 k-points): 41 s on 16 vCPUs (Intel Xeon).", "Together these used 39 vCPU-minutes."]}}